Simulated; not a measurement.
{"film": "Al3Sc", "face": "Al₃Sc(111)", "precursor": "Sc(Me-amd)3", "co_reactants": ["Al(CH3)3", "H2"], "abbreviations": {"HMe-amd": "N,N'-dimethylacetamidine, C4H10N2", "Me-amd": "N,N'-dimethylacetamidinate, C4H9N2"}, "about": "A calculated cycle of thermal atomic layer deposition (ALD), in growth on one face of the film itself, so it says nothing of nucleation on another material. Its values are calculated, and use a measurement only where they say so. The precursor and the process may never have been tried, and volatility wasn't calculated. * marks an adsorbed species, (g) a gas and (s) a solid. Formulas show which atoms are joined, and no multiple bonds.", "caveat": "In rev-vdW-DF2's tests of this slab with Cl, CO and an adatom, a finer k-mesh than the energies' moved an energy of adsorption by up to 0.03 eV (2.3%), a wider cell (where the site was the same) by 0.04 eV (2.8%), and more held layers by 0.11 eV (7.6%), where the percentages are of those energies' mean size.", "series": ["Thermal ALD on Al₃Sc(111) with Al(CH3)3 and then H2, in which the metal's precursor changes", "Thermal ALD on Al₃Sc(111) from Sc(Me-amd)3, in which the co-reactant changes", "Thermal ALD from Sc(Me-amd)3 and Al(CH3)3 and then H2, in which the film or its face changes"], "conditions": "Sc(Me-amd)3 at 10 Pa for 2 s, then Al(CH3)3 at 100 Pa for 10 s, then H2 at 100 Pa for 10 s, each followed by 5 s in vacuum. Single Al(CH3)3 units are in equilibrium with larger molecules, which are taken to land as such units with no barrier.", "method": {"slab": "The slab was cut from the crystal at rev-vdW-DF2's lattice (a = 4.094 Å), and is 7.3 Å thick, with its lowest 50% of atoms held and Al and Sc outermost. In rev-vdW-DF2 it had the lowest surface energy of 9 endings of 5 low-index faces that aren't polar, each in its smallest cell, at chemical potentials midway between those of the film's equilibria with its two neighbouring solids.", "dft": "Plane-wave PAW DFT in our DFT code. Each adsorbed fragment and each step was calculated alone on a slab about 11 to 14 Å wide. Learned potentials proposed poses and paths, and rev-vdW-DF2 gave the structures and the adsorbates' harmonic vibrations. r²SCAN+rVV10, optB88-vdW and RPBE are single points on those. optB88-vdW is close kin to rev-vdW-DF2, so their agreement shows little. RPBE has no dispersion, and can leave a molecule unbound on those structures, which acts as a false barrier to its landing, so its kinetics means little for bulky precursors.", "network": "The steps were listed by rule: the loss of each ligand, the scissions of small fragments, chosen transfers of H and of ligands, and the ways to volatile products. A step outside that list may be faster. A metal complex or silane that any of our cycles doses is taken only in the pose in which it lands, even where a step makes it on the face. Some have a form that is lower by 0.2 to about 2 eV, so such a step can be far too slow. A larger ligand breaks down only by the one or two routes that a rough search with the learned potential PET-MAD found easiest, and takes H in one order. That choice matters: for one Ru precursor, adding other cycles' carbon fragments cut the growth 7 to 600 times, and the precursor's own deposition thousands of times. The co-reactant by itself runs on all this cycle's steps, which depend on the precursor's ligands, so its own deposit, and whether growth counts as self-limited, can differ greatly between cycles on one face.", "rates": "Harmonic transition-state theory, on the adsorbates' own modes less a saddle's lowest, with those under 50 cm⁻¹ raised to that, and ideal gases with their full entropy. There's no tunnelling, and equivalent paths count once. Diffusion and a molecule's landing in its adsorbed state are assumed to have no barrier. An atom joins or leaves a solid, with no barrier, as a bare adatom. On a flat face a lone one usually lies well above the solid, so the last ligand may leave more easily at a real step or island. A metal atom can also do so with one of the face's O, as at a kink, and in a further run with one halogen. Either can give etching, which may or may not be real. Where DFT's layers of a compound film's own elements, or of Al or Zn, gather into islands, atoms also pass straight between those and the solids, which can speed etching as well as growth, though a step's values are a lone adatom's. Other atoms first have to leave theirs.", "simulation": "Our own mean-field rate equations, with 15 sites a nm² and nothing fitted to measurements, ran from the clean face for up to 100 cycles. Residues can go on building up for thousands, so even a growth that isn't marked as still changing may later fall, or stop. By-products never return, one with a metal, Si or B but no C or H leaves no faster than its vapour pressure in that functional allows (where it isn't also a reactant, and the calculated solids and 100 Pa of O2 can make it up; RPBE's is often many powers of ten above the others', and can give false etching), and the face keeps its structure. In a cycle, residues stay on top and block the face, and a solid that their chemical potentials favour is only noted. The precursor was also run by itself, on the steps that all its cycles on this face share, and once more with its metal's carbides, nitrides, oxides and phosphides free to grow and one atomic layer of the film within reach. Any carbon of its own can also become graphite, with no barrier, in a third such run, and in no other. In those three its own O, and its N except on a nitride, are crowded as its other fragments are. No other solid has a surface of its own, so the model can miss the growth of an oxide that ends a real window. The cycles ended sooner only where they repeated exactly, or were very slow to integrate. Any others are marked as still changing if their deposit varied by over 5% plus 0.005 atoms a nm² in the last 30, unless they swing. A swing's mean can depend on the time steps. The metal and each calculated compound of the film's two elements can grow, with no barrier to nucleation or to mixing, though a bare metal atom reaches a compound only through its pure solid, and one atomic layer of the earlier film can react in each cycle, or in the whole of a reactant's run by itself. Many windows rest on that depth. Bare foreign adatoms that are under 1e-20 a site name no solid, unless the face also holds islands of them, or bare carbon chains.", "crowding": "A fragment's binding weakens as in DFT's layers of it, or of one with the same two or more atoms other than H, and steeply beyond the densest, which a small cell can make too sharp for a large ligand. Any other, and NH3, is raised by the layer's spreading pressure times its van der Waals footprint, and if it's volatile by at most its binding. Any attraction in DFT's layers is left out, unless single atoms gather into islands. A gas with a calculated vapour pressure counts as volatile above 1e-4 Pa, a sharp switch that can itself start or stop the growth. Only this cycle's own layers lend their curves, so another cycle on this face may crowd the same fragment differently. A molecule that may lie on top of the layer takes almost no room, so one that evaporates slowly can pile up past a layer. A metal complex's saddle is raised as its reactants are, and any other by the mean of its two sides. There are no hydrogen bonds between unlike species, so NH3 and H2O are hindered too much. In 5678 of our rev-vdW-DF2 calculations of a fragment or a saddle in a layer of another, made after this rule was chosen, the mean rise was 0.52 eV, and 0.80 eV by this rule, whose mean error was 0.50 eV (77% of the rises' mean size). 40% of those layers were of O, CO, Cl or F, and 75% on pure metals. A full layer can jam, since a step's products need their whole size in it, which can give a false lack of growth. Growth can be very sensitive to those sizes: making one residue 7% smaller cut one cycle's a hundredfold, and giving fragments that differ only in H their own sizes, in place of one, moved some onsets by over 200 K, in several functionals alike. The model also assumes that H crowds only H, that bare metal atoms crowd only each other, that a co-reactant's own O, N, halogen, Si, B, Al or Zn species crowd only each other (but for O beside a halide or oxide precursor), and that all the rest crowd each other. In DFT's layers those groups do crowd each other. The assumption stands in for a real layer's defects and for reactions on top of it, so the groups' amounts can add up to more than a real face holds. One further run has a single group. Where a layer was calculated in two cells, and its lone fragment binds more strongly in the wider one than in the narrower, that gain is left out, as is any smaller repulsion."}, "checks_against_measurements": ["This model missed our pass mark against published processes (70% of each outcome right, and temperatures within 50 K, better than guessing their median and 75% in order). So did an earlier version, whose cases guided its changes. It ran at its own doses, on flat faces, and is fitted to no case, but wasn't built blind to any. Growth counted, self-limited or not, at any temperature that the paper tried, unless one foreign solid stayed favoured. The figures are rev-vdW-DF2's. Its new cases are too few for a pass. Of 6 processes that grew the metal, it grew it in 3, but all of those are just old cases with one more dose. In 6 that grew an oxide or a nitride, it grew no metal, but nothing else either. For 7 precursors, its temperatures of decomposition were a mean 219 K from the published ones (42% of the absolute temperature; +162 K with its sign), or 120 K (23%; +40 K) if their carbon can become graphite, against 85 K for guessing their median. Many of the published ones are only upper bounds, and one is disputed. On the old cases, which are no test of the changes, it grew the metal in 19 of the 24 that did (RPBE in 4, and rev-vdW-DF2 in 2 if every adsorbate crowds every other), and wrongly in 3 of the 11 that didn't. It was off by 78 K (16%; +58 K) in 18 lowest reported temperatures of growth, against 47 K for guessing, and by 267 K (50%; +255 K) in 8 of decomposition, or 126 K (24%; +37 K) with graphite, against 86 K. Temperatures outside 50 to 650 °C count as those ends, and without graphite 9 of the 15 precursors didn't decompose below 650 °C. Most of the processes that grew the metal burn the ligands of Ru, Rh or Ir, and none confirms the model's growth from a chloride, or of a silicide or an aluminide.", "Against the tabulated enthalpies of 26 whole reactions of 12 precursors (halides, carbonyls and RuO₄), for each molecule of precursor, the mean absolute error was 1.57 eV (47% of the mean size) in rev-vdW-DF2, 1.59 (47%) in r²SCAN+rVV10, 1.94 (57%) in optB88-vdW and 1.76 (52%) in RPBE. Every one was too far uphill in every method, so the methods' spread doesn't show this error. VASP repeated three of them in all but RPBE, and was a further 0.05 to 0.36 eV uphill (2% to 13% of the error). In rev-vdW-DF2, 93 differences between them of over 0.3 eV (5.1 on average) were 15% off, and 95% had the right sign. So rev-vdW-DF2 missed our pass mark (0.5 eV and 15%). For 3 that burn two precursors' ligands, the mean absolute error was 5.53 eV (8.9% of the mean size) in rev-vdW-DF2, 4.46 (7.1%) in r²SCAN+rVV10, 5.67 (9.1%) in optB88-vdW and 4.88 (7.8%) in RPBE. So rev-vdW-DF2 missed our pass mark (the same).", "Against 15 barriers of small molecules on Ru, Rh, Ir and NiAl, derived from measurements (three are those of functionals that match molecular beams, one of them RPBE), the mean absolute error was 0.41 eV (46% of the mean size) in rev-vdW-DF2, 0.50 (55%) in r²SCAN+rVV10, 0.35 (39%) in optB88-vdW and 0.16 (18%) in RPBE. On average rev-vdW-DF2 put the 7 from the gas 0.56 eV (77%) too low, the 5 splittings on the surface 0.29 eV (31%) too low and the 3 recombinations 0.28 eV (22%) too high. In rev-vdW-DF2, 29 differences between them of over 0.2 eV (0.87 on average) were 58% off, and 86% had the right sign. So rev-vdW-DF2 missed our pass mark (0.2 eV and 25%, with differences under 50% off and 85% right in sign). RPBE met it. Trends between faces are barely tested. No measured case had a halogen, a precursor or a large ligand, or was on Mo or a silicide.", "Against 9 binding energies of H, O and small molecules on Ru, Rh and Ir, derived from measurements, the mean absolute error was 0.33 eV (29% of the mean size) in rev-vdW-DF2, 0.49 (43%) in r²SCAN+rVV10, 0.33 (29%) in optB88-vdW and 0.29 (25%) in RPBE. In rev-vdW-DF2, all of them were too strong. RPBE's error is mostly that of NH₃ and two alkanes, which it binds too weakly or not at all. In rev-vdW-DF2, 7 differences between them of over 0.2 eV (0.61 on average) were 25% off, and 100% had the right sign. So rev-vdW-DF2 missed our pass mark (0.2 eV and 25%, with differences under 50% off and 85% right in sign). Trends between faces are barely tested. No measured case had a halogen, a precursor or a large ligand, or was on Mo or a compound."], "this_network": {"fragments": 62, "steps": {"with a saddle": 98, "with no saddle on their lowest proposed path": 3}, "layers": 15}, "how_steps_are_given": "Each functional's list is the reaction energy and the barrier (electronic, in eV), and log10 of the rate constant per second at 200, 300 and 400 °C. All are for the bare face, and count from reactants that lie apart, so crowding changes them. A rate is the constant times each reactant's coverage, and a landing's is for one site at its dose's pressure. The bonds and the prefactor are rev-vdW-DF2's, and the prefactor goes with the electronic barrier at 300 °C. The lists of fastest steps rank only scissions, chosen transfers and desorption, and not additions or most other reverse steps, which may be faster.", "cycle": {"simulation": "rev-vdW-DF2's at 400 °C", "outcome": "the cycles deposit an excess of the co-reactant's metal, with solid AlN favoured; the co-reactant by itself, from the clean face, goes on depositing its own metal", "route": "A closed route for one unit of film, which doesn't run at any useful rate. It's pieced together from the commonest steps in any of that simulation's cycles, with a preference for taking up a co-reactant and for ordinary by-products. On balance this route takes up no H2.", "net": {"reaction": "Sc(Me-amd)3(g) + 3 Al(CH3)3(g) → Al3Sc(s) + 3 CH3CHNCH3(g) + 9/2 C2H4(g) + 3 HCN(g) + 6 H2(g)", "electronic energy, and free energy at 200, 300 and 400 °C with each gas at 1 bar, in eV": {"rev-vdW-DF2": [12.71, 3.87, 2.33, 0.8], "r²SCAN+rVV10": [14.16, 5.33, 3.78, 2.25], "optB88-vdW": [13.05, 4.21, 2.67, 1.14], "RPBE": [10.93, 2.1, 0.55, -0.98]}, "agreement": "The functionals agree on the sign at 300 °C, where they differ by up to 3.23 eV, or 138% of its mean size.", "by_other_methods": {"about": "Enthalpy at 298 K, partly from measurement. The gases and the solid's free atoms are in each method, in Gaussians, with rev-vdW-DF2's vibrations. The atoms condense by their elements' measured enthalpies of sublimation (CRC Handbook, 2000), and a compound forms from its elements in rev-vdW-DF2. It has no spin–orbit coupling, whose lowering of a heavy atom would put deposition further downhill. No rate or simulation uses it. Against the tabulated enthalpies of 12 reductions of gaseous halides and oxides by H₂, the mean absolute error was 0.46 eV (20% of the mean size) in ωB97M-V, 0.55 (23%) in ωB97M(2) and 0.35 (15%) in CCSD(T). So ωB97M-V missed our pass mark (0.5 eV and 15%). On the 26 reactions by which the slabs' methods were checked, the mean absolute error was 0.72 eV (21% of the mean size) in ωB97M-V, 0.85 (25%) in ωB97M(2) and 0.32 (9.4%) in CCSD(T). On the 3 that burn ligands, the mean absolute error was 1.68 eV (2.7% of the mean size) in ωB97M-V, 1.68 (2.7%) in ωB97M(2) and 0.32 (2.1%) in CCSD(T) (on the 1 that gave a value). No scored case had Rh or Ir.", "enthalpy_at_25_°C_eV": {"ωB97M-V": 11.96, "ωB97M(2)": 11.68}}}, "doses": [{"dose": "Sc(Me-amd)3", "sum": "Sc(Me-amd)3(g) + 3 Al* → Al3Sc(s) + 3 CH3CHNCH3(g) + 3 HCN(g) + 3/2 H2(g)", "steps": [{"step": "Sc(Me-amd)3(g) → Sc(Me-amd)3*", "rev-vdW-DF2": [-2.61, 0.0, 3.7, 3.6, 3.6], "r²SCAN+rVV10": [-2.73, 0.0, 3.7, 3.6, 3.6], "optB88-vdW": [-2.78, 0.0, 3.7, 3.6, 3.6], "RPBE": [0.24, 0.24, -9.2, -8.5, -8.0]}, {"step": "Sc(Me-amd)3* → Sc(Me-amd)2* + Me-amd*", "rev-vdW-DF2": [-0.33, 0.18, 10.2, 10.6, 10.8], "r²SCAN+rVV10": [-0.36, 0.21, 9.9, 10.3, 10.6], "optB88-vdW": [-0.28, 0.17, 10.3, 10.6, 10.8], "RPBE": [-0.38, 0.14, 10.6, 10.9, 11.1], "bonds_at_the_saddle": "Sc–N 2.79 Å", "log10_prefactor": 12.1}, {"step": "Sc(Me-amd)2* → Sc(CH3NC(CH3)NCH2)(Me-amd)* + H*", "rev-vdW-DF2": [-0.01, 0.93, 5.0, 6.4, 7.4], "r²SCAN+rVV10": [-0.04, 1.0, 4.2, 5.7, 6.8], "optB88-vdW": [0.01, 0.98, 4.3, 5.9, 6.9], "RPBE": [0.13, 1.08, 3.3, 5.0, 6.2], "bonds_at_the_saddle": "C–H 1.79 Å", "log10_prefactor": 14.5}, {"step": "Sc(CH3NC(CH3)NCH2)(Me-amd)* → Sc(Me-amd)* + CH3NC(CH3)NCH2*", "rev-vdW-DF2": [0.49, 0.91, 1.3, 2.9, 4.1], "r²SCAN+rVV10": [0.42, 0.91, 1.2, 2.9, 4.1], "optB88-vdW": [0.55, 0.92, 1.1, 2.8, 4.0], "RPBE": [0.59, 1.4, -3.9, -1.4, 0.4], "bonds_at_the_saddle": "Sc–N 3.19 Å", "log10_prefactor": 10.9}, {"step": "Sc(Me-amd)* → Sc(CH3NC(CH3)NCH2)* + H*", "rev-vdW-DF2": [0.07, 0.98, 3.4, 4.9, 6.0], "r²SCAN+rVV10": [0.07, 1.09, 2.2, 3.9, 5.2], "optB88-vdW": [0.08, 1.01, 3.1, 4.7, 5.8], "RPBE": [0.46, 1.22, 0.9, 2.8, 4.2], "bonds_at_the_saddle": "C–H 1.81 Å", "log10_prefactor": 13.5}, {"step": "Sc(CH3NC(CH3)NCH2)* → Sc* + CH3NC(CH3)NCH2*", "note": "Its lowest proposed path had no saddle. Any further barrier is the height of a pose on that path over the lowest one.", "rev-vdW-DF2": [0.83, 1.09, 0.9, 3.0, 4.4], "r²SCAN+rVV10": [0.89, 1.22, -0.5, 1.8, 3.5], "optB88-vdW": [0.84, 1.09, 0.9, 2.9, 4.4], "RPBE": [1.03, 1.3, -1.4, 1.1, 2.8], "log10_prefactor": 12.5}, {"step": "CH3NC(CH3)NCH2* → CH3CNCH3* + CH2N*", "times": "2", "rev-vdW-DF2": [-0.19, 0.81, 4.0, 5.4, 6.4], "r²SCAN+rVV10": [-0.13, 0.91, 3.0, 4.6, 5.7], "optB88-vdW": [-0.28, 0.73, 4.9, 6.1, 7.0], "RPBE": [-0.06, 1.08, 1.2, 3.1, 4.4], "bonds_at_the_saddle": "N–C 1.89 Å", "log10_prefactor": 12.5}, {"step": "Me-amd* → CH3CNCH3* + CH3N*", "rev-vdW-DF2": [-0.94, 0.32, 9.5, 10.0, 10.4], "r²SCAN+rVV10": [-1.03, 0.29, 9.8, 10.3, 10.7], "optB88-vdW": [-0.98, 0.33, 9.4, 9.9, 10.4], "RPBE": [-1.03, 0.35, 9.2, 9.8, 10.2], "bonds_at_the_saddle": "N–C 1.80 Å", "log10_prefactor": 12.9}, {"step": "CH3N* → CH2N* + H*", "rev-vdW-DF2": [0.66, 0.95, 4.4, 5.9, 7.0], "r²SCAN+rVV10": [0.74, 1.02, 3.7, 5.3, 6.4], "optB88-vdW": [0.65, 0.98, 4.1, 5.6, 6.7], "RPBE": [0.72, 1.02, 3.6, 5.3, 6.4], "bonds_at_the_saddle": "C–H 1.79 Å", "log10_prefactor": 14.2}, {"step": "CH2N* → HCN* + H*", "times": "3", "rev-vdW-DF2": [0.25, 1.0, 3.6, 5.1, 6.3], "r²SCAN+rVV10": [0.11, 1.0, 3.5, 5.1, 6.2], "optB88-vdW": [0.2, 1.02, 3.3, 4.9, 6.1], "RPBE": [0.44, 1.08, 2.7, 4.5, 5.7], "bonds_at_the_saddle": "C–H 1.59 Å", "log10_prefactor": 13.9}, {"step": "CH3CNCH3* + H* → CH3CHNCH3*", "times": "3", "rev-vdW-DF2": [0.04, 0.54, 7.0, 8.1, 8.8], "r²SCAN+rVV10": [0.05, 0.59, 6.5, 7.6, 8.4], "optB88-vdW": [0.05, 0.57, 6.7, 7.8, 8.5], "RPBE": [0.03, 0.56, 6.8, 7.9, 8.6], "bonds_at_the_saddle": "C–H 1.59 Å", "log10_prefactor": 12.8}, {"step": "CH3CHNCH3* → CH3CHNCH3(g)", "times": "3", "rev-vdW-DF2": [1.78, 1.78, -0.1, 3.0, 5.2], "r²SCAN+rVV10": [1.93, 1.93, -1.8, 1.7, 4.1], "optB88-vdW": [1.82, 1.82, -0.6, 2.7, 4.9], "RPBE": [0.61, 0.61, 12.3, 13.1, 13.1], "log10_prefactor": 18.7}, {"step": "HCN* → HCN(g)", "times": "3", "rev-vdW-DF2": [1.74, 1.74, -1.3, 1.8, 4.1], "r²SCAN+rVV10": [1.94, 1.94, -3.4, 0.1, 2.6], "optB88-vdW": [1.8, 1.8, -2.0, 1.3, 3.6], "RPBE": [0.9, 0.9, 7.7, 9.3, 10.4], "log10_prefactor": 17.1}, {"step": "2 H* → H2*", "times": "3/2", "note": "Its top is the highest of several saddles.", "rev-vdW-DF2": [0.59, 1.05, 2.3, 4.3, 5.6], "r²SCAN+rVV10": [0.71, 1.14, 1.3, 3.5, 4.9], "optB88-vdW": [0.6, 1.1, 1.8, 3.8, 5.2], "RPBE": [0.52, 1.03, 2.5, 4.4, 5.8], "bonds_at_the_saddle": "H–H 1.01 Å", "log10_prefactor": 13.5}, {"step": "H2* → H2(g)", "times": "3/2", "rev-vdW-DF2": [0.28, 0.28, 11.8, 12.1, 12.3], "r²SCAN+rVV10": [0.3, 0.3, 11.5, 11.9, 12.2], "optB88-vdW": [0.27, 0.27, 11.9, 12.2, 12.4], "RPBE": [0.09, 0.09, 13.0, 13.1, 13.1], "log10_prefactor": 14.6}, {"step": "Sc* → Sc(s)", "reaction_energy_eV": {"rev-vdW-DF2": -0.43, "r²SCAN+rVV10": -0.4, "optB88-vdW": -0.45, "RPBE": -0.41}}, {"step": "Sc(s) + Al* → ScAl(s)", "reaction_energy_eV": {"rev-vdW-DF2": -1.0, "r²SCAN+rVV10": -1.02, "optB88-vdW": -0.94, "RPBE": -0.97}}, {"step": "1/2 ScAl(s) + Al* → 1/2 Al3Sc(s)", "times": "2", "reaction_energy_eV": {"rev-vdW-DF2": -0.53, "r²SCAN+rVV10": -0.54, "optB88-vdW": -0.47, "RPBE": -0.54}}]}, {"dose": "Al(CH3)3", "sum": "6 Al(s) + 3 Al(CH3)3(g) → 9 Al(CH3)*", "steps": [{"step": "Al(CH3)3(g) → Al(CH3)3*", "times": "3", "rev-vdW-DF2": [-1.07, 0.0, 5.0, 4.9, 4.9], "r²SCAN+rVV10": [-1.15, 0.0, 5.0, 4.9, 4.9], "optB88-vdW": [-1.11, 0.0, 5.0, 4.9, 4.9], "RPBE": [-0.2, 0.0, 1.9, 1.7, 1.6]}, {"step": "Al(CH3)3* → Al(CH3)2* + CH3*", "times": "3", "rev-vdW-DF2": [-0.35, 0.21, 9.8, 10.2, 10.4], "r²SCAN+rVV10": [-0.42, 0.16, 10.3, 10.6, 10.8], "optB88-vdW": [-0.3, 0.25, 9.4, 9.8, 10.1], "RPBE": [-0.28, 0.3, 8.8, 9.4, 9.8], "bonds_at_the_saddle": "Al–C 2.40 Å", "log10_prefactor": 12.0}, {"step": "Al(CH3)2* → Al(CH3)* + CH3*", "times": "3", "rev-vdW-DF2": [0.06, 0.84, 3.7, 5.2, 6.3], "r²SCAN+rVV10": [-0.02, 0.79, 4.1, 5.6, 6.6], "optB88-vdW": [0.08, 0.87, 3.3, 4.9, 6.0], "RPBE": [0.09, 0.89, 3.2, 4.8, 5.9], "bonds_at_the_saddle": "Al–C 2.23 Å", "log10_prefactor": 12.6}, {"step": "Al(s) → Al*", "times": "6", "reaction_energy_eV": {"rev-vdW-DF2": 0.05, "r²SCAN+rVV10": 0.04, "optB88-vdW": -0.02, "RPBE": 0.1}}, {"step": "Al* + CH3* → Al(CH3)*", "times": "6", "rev-vdW-DF2": [-0.27, 0.94, 4.8, 6.4, 7.6], "r²SCAN+rVV10": [-0.29, 1.08, 3.3, 5.3, 6.6], "optB88-vdW": [-0.29, 0.91, 5.1, 6.7, 7.9], "RPBE": [-0.53, 0.86, 5.6, 7.2, 8.3], "bonds_at_the_saddle": "Al–C 3.01 Å", "log10_prefactor": 14.7}]}, {"dose": "H2", "sum": "9 Al(CH3)* → 6 Al(s) + 3 Al* + 9/2 C2H4(g) + 9/2 H2(g)", "steps": [{"step": "Al(CH3)* → Al* + CH3*", "times": "9", "rev-vdW-DF2": [0.27, 1.21, 1.0, 3.1, 4.7], "r²SCAN+rVV10": [0.29, 1.36, -0.7, 1.8, 3.5], "optB88-vdW": [0.29, 1.19, 1.2, 3.3, 4.8], "RPBE": [0.53, 1.39, -0.9, 1.6, 3.3], "bonds_at_the_saddle": "Al–C 3.01 Å", "log10_prefactor": 13.8}, {"step": "CH3* → CH2* + H*", "times": "9", "rev-vdW-DF2": [-0.32, 0.99, 3.8, 5.4, 6.5], "r²SCAN+rVV10": [-0.38, 1.02, 3.5, 5.1, 6.3], "optB88-vdW": [-0.34, 1.04, 3.2, 4.9, 6.1], "RPBE": [-0.17, 1.11, 2.5, 4.3, 5.6], "bonds_at_the_saddle": "C–H 1.59 Å", "log10_prefactor": 14.1}, {"step": "CH2* → CH* + H*", "times": "9", "rev-vdW-DF2": [0.47, 1.29, 1.1, 3.2, 4.7], "r²SCAN+rVV10": [0.41, 1.38, 0.0, 2.3, 4.0], "optB88-vdW": [0.41, 1.29, 1.0, 3.2, 4.7], "RPBE": [0.58, 1.33, 0.6, 2.8, 4.4], "bonds_at_the_saddle": "C–H 1.71 Å", "log10_prefactor": 14.5}, {"step": "2 CH* → C2H2*", "times": "9/2", "rev-vdW-DF2": [-0.45, 0.61, 6.1, 7.3, 8.1], "r²SCAN+rVV10": [-0.24, 0.81, 3.9, 5.5, 6.5], "optB88-vdW": [-0.34, 0.67, 5.4, 6.7, 7.6], "RPBE": [-0.64, 0.54, 6.8, 7.9, 8.6], "bonds_at_the_saddle": "C–C 2.39 Å", "log10_prefactor": 12.6}, {"step": "C2H2* + H* → CH2CH*", "times": "9/2", "rev-vdW-DF2": [0.28, 0.72, 5.4, 6.8, 7.7], "r²SCAN+rVV10": [0.3, 0.78, 4.7, 6.2, 7.2], "optB88-vdW": [0.32, 0.78, 4.8, 6.2, 7.3], "RPBE": [0.27, 0.73, 5.3, 6.6, 7.6], "bonds_at_the_saddle": "C–H 1.44 Å", "log10_prefactor": 13.1}, {"step": "CH2CH* + H* → C2H4*", "times": "9/2", "rev-vdW-DF2": [-0.2, 0.81, 4.3, 5.8, 6.9], "r²SCAN+rVV10": [-0.21, 0.88, 3.6, 5.2, 6.4], "optB88-vdW": [-0.18, 0.85, 3.9, 5.5, 6.6], "RPBE": [-0.33, 0.76, 4.8, 6.3, 7.3], "bonds_at_the_saddle": "C–H 1.74 Å", "log10_prefactor": 13.0}, {"step": "C2H4* → C2H4(g)", "times": "9/2", "rev-vdW-DF2": [0.99, 0.99, 6.5, 8.3, 9.5], "r²SCAN+rVV10": [1.14, 1.14, 4.9, 6.9, 8.3], "optB88-vdW": [0.96, 0.96, 6.8, 8.5, 9.7], "RPBE": [0.26, 0.26, 13.0, 13.1, 13.1], "log10_prefactor": 17.0}, {"step": "2 H* → H2*", "times": "9/2", "values": "as above"}, {"step": "H2* → H2(g)", "times": "9/2", "values": "as above"}, {"step": "Al* → Al(s)", "times": "6", "reaction_energy_eV": {"rev-vdW-DF2": -0.05, "r²SCAN+rVV10": -0.04, "optB88-vdW": 0.02, "RPBE": -0.1}}]}]}, "competing_reactions": {"fastest_steps_of_each_reactant_and_ligand": {"Sc(Me-amd)3*": [{"step": "Sc(Me-amd)3* → Sc(Me-amd)2* + Me-amd*", "values": "as above"}, {"step": "Sc(Me-amd)3* → Sc(CH3NC(CH3)NCH2)(Me-amd)2* + H*", "rev-vdW-DF2": [-0.12, 0.92, 5.3, 6.7, 7.7], "r²SCAN+rVV10": [-0.19, 1.01, 4.3, 5.9, 7.0], "optB88-vdW": [-0.1, 0.97, 4.8, 6.3, 7.3], "RPBE": [0.09, 1.17, 2.7, 4.5, 5.8], "bonds_at_the_saddle": "C–H 1.72 Å", "log10_prefactor": 14.8}, {"step": "Sc(Me-amd)3* + H* → Sc(Me-amd)2* + HMe-amd*", "note": "Its top is the highest of several saddles.", "rev-vdW-DF2": [0.2, 1.28, 0.1, 2.4, 4.1], "r²SCAN+rVV10": [0.21, 1.37, -0.9, 1.6, 3.4], "optB88-vdW": [0.32, 1.36, -0.7, 1.8, 3.6], "RPBE": [-0.02, 1.25, 0.4, 2.7, 4.3], "bonds_at_the_saddle": "Sc–N 2.49 Å, N–H 1.25 Å", "log10_prefactor": 13.7}, {"step": "Sc(Me-amd)3* → Sc(Me-amd)3(g)", "rev-vdW-DF2": [2.61, 2.61, -4.5, 0.2, 3.4], "r²SCAN+rVV10": [2.73, 2.73, -5.7, -0.8, 2.6], "optB88-vdW": [2.78, 2.78, -6.3, -1.3, 2.1], "RPBE": [-0.24, 0.0, 13.0, 13.1, 13.1], "log10_prefactor": 23.1}], "Al(CH3)3*": [{"step": "Al(CH3)3* → Al(CH3)2* + CH3*", "values": "as above"}, {"step": "Al(CH3)3* → Al(CH3)3(g)", "rev-vdW-DF2": [1.07, 1.07, 6.8, 8.6, 9.9], "r²SCAN+rVV10": [1.15, 1.15, 5.9, 7.9, 9.3], "optB88-vdW": [1.11, 1.11, 6.4, 8.3, 9.6], "RPBE": [0.2, 0.2, 13.0, 13.1, 13.1], "log10_prefactor": 18.1}], "H2*": [{"step": "H2* → H2(g)", "values": "as above"}, {"step": "H2* → 2 H*", "note": "Its top is the highest of several saddles.", "rev-vdW-DF2": [-0.59, 0.46, 8.2, 8.9, 9.3], "r²SCAN+rVV10": [-0.71, 0.43, 8.6, 9.2, 9.6], "optB88-vdW": [-0.6, 0.5, 7.8, 8.5, 9.1], "RPBE": [-0.52, 0.52, 7.7, 8.4, 8.9], "bonds_at_the_saddle": "H–H 1.01 Å", "log10_prefactor": 12.9}], "Me-amd*": [{"step": "Me-amd* → CH3CNCH3* + CH3N*", "values": "as above"}, {"step": "Me-amd* → CH3NC(CH3)NCH2* + H*", "rev-vdW-DF2": [-0.08, 1.02, 3.5, 5.1, 6.3], "r²SCAN+rVV10": [-0.15, 1.08, 2.8, 4.6, 5.8], "optB88-vdW": [-0.05, 1.05, 3.2, 4.8, 6.0], "RPBE": [-0.25, 1.16, 2.0, 3.9, 5.2], "bonds_at_the_saddle": "C–H 1.93 Å", "log10_prefactor": 14.1}], "CH3*": [{"step": "CH3* → CH2* + H*", "values": "as above"}, {"step": "CH3* → CH3(g)", "rev-vdW-DF2": [2.17, 2.17, -5.7, -1.9, 0.8], "r²SCAN+rVV10": [2.07, 2.07, -4.6, -1.0, 1.6], "optB88-vdW": [2.15, 2.15, -5.4, -1.6, 1.0], "RPBE": [1.66, 1.66, -0.2, 2.7, 4.6], "log10_prefactor": 17.2}]}, "the_precursor_alone": {"about": "One dose and purge of the precursor on the clean face at 400 °C, in rev-vdW-DF2's simulation.", "gases_given_off_less_taken_up_per_nm2": {"H2(g)": 10, "Sc(Me-amd)3(g)": -0.87, "CH3CHNCH3(g)": 0.34, "HCN(g)": 0.072, "CH3NCCH2(g)": 0.07, "C2H2(g)": 0.026, "C2H4(g)": 0.012}, "left_on_each_nm2": {"N*": 4.7, "C2*": 4.2, "C*": 0.7, "Al*": 0.12}, "one_of_its_routes": "2 Al3Sc(s) + Sc(Me-amd)3(g) → 3 ScAl2(s) + 3 CH3CHNCH3(g) + 3 H2(g) + 3/2 C2* + 3 N*", "steps": [{"step": "Sc(Me-amd)3(g) → Sc(Me-amd)3*", "values": "as above"}, {"step": "Sc(Me-amd)3* → Sc(Me-amd)2* + Me-amd*", "values": "as above"}, {"step": "Sc(Me-amd)2* → Sc(CH3NC(CH3)NCH2)(Me-amd)* + H*", "values": "as above"}, {"step": "Sc(CH3NC(CH3)NCH2)(Me-amd)* → Sc(Me-amd)* + CH3NC(CH3)NCH2*", "values": "as above"}, {"step": "Sc(Me-amd)* → Sc(CH3NC(CH3)NCH2)* + H*", "values": "as above"}, {"step": "Sc(CH3NC(CH3)NCH2)* → Sc* + CH3NC(CH3)NCH2*", "values": "as above"}, {"step": "CH3NC(CH3)NCH2* → CH3CNCH3* + CH2N*", "times": "2", "values": "as above"}, {"step": "Me-amd* → CH3CNCH3* + CH3N*", "values": "as above"}, {"step": "CH3N* → CH2N* + H*", "values": "as above"}, {"step": "CH2N* → HCN* + H*", "times": "3", "values": "as above"}, {"step": "HCN* → CH* + N*", "times": "3", "rev-vdW-DF2": [-0.53, 0.59, 7.3, 8.4, 9.1], "r²SCAN+rVV10": [-0.58, 0.62, 7.1, 8.2, 9.0], "optB88-vdW": [-0.65, 0.53, 8.0, 9.0, 9.6], "RPBE": [-0.47, 0.72, 6.0, 7.3, 8.2], "bonds_at_the_saddle": "C–N 2.14 Å", "log10_prefactor": 13.6}, {"step": "2 CH* → C2H2*", "times": "3/2", "values": "as above"}, {"step": "C2H2* → CHC* + H*", "times": "3/2", "rev-vdW-DF2": [0.38, 1.45, -0.4, 2.0, 3.7], "r²SCAN+rVV10": [0.25, 1.52, -1.2, 1.4, 3.2], "optB88-vdW": [0.35, 1.47, -0.7, 1.8, 3.5], "RPBE": [0.59, 1.52, -1.3, 1.3, 3.1], "bonds_at_the_saddle": "C–H 1.57 Å", "log10_prefactor": 14.7}, {"step": "CHC* → C2* + H*", "times": "3/2", "rev-vdW-DF2": [-0.21, 0.88, 5.0, 6.4, 7.5], "r²SCAN+rVV10": [-0.19, 1.01, 3.7, 5.4, 6.5], "optB88-vdW": [-0.26, 0.89, 4.9, 6.4, 7.4], "RPBE": [-0.07, 0.99, 3.9, 5.5, 6.7], "bonds_at_the_saddle": "C–H 1.58 Å", "log10_prefactor": 14.2}, {"step": "CH3CNCH3* + H* → CH3CHNCH3*", "times": "3", "values": "as above"}, {"step": "CH3CHNCH3* → CH3CHNCH3(g)", "times": "3", "values": "as above"}, {"step": "2 H* → H2*", "times": "3", "values": "as above"}, {"step": "H2* → H2(g)", "times": "3", "values": "as above"}, {"step": "Sc* → Sc(s)", "values": "as above"}, {"step": "Al3Sc(s) → ScAl2(s) + Al*", "times": "2", "reaction_energy_eV": {"rev-vdW-DF2": 0.48, "r²SCAN+rVV10": 0.39, "optB88-vdW": 0.41, "RPBE": 0.42}}, {"step": "1/2 Sc(s) + Al* → 1/2 ScAl2(s)", "times": "2", "reaction_energy_eV": {"rev-vdW-DF2": -0.8, "r²SCAN+rVV10": -0.86, "optB88-vdW": -0.74, "RPBE": -0.82}}]}, "by_thermodynamics": {"about": "Each reactant's most favourable overall reaction by itself or with the film, whatever its rate, among the calculated solids and this network's gases, by rev-vdW-DF2's free energy at 300 °C.", "Sc(Me-amd)3": {"reaction": "16/3 Al3Sc(s) + Sc(Me-amd)3(g) → 4 Al4C3(s) + 1/3 ScH2(s) + 6 ScN(s) + 79/6 H2(g)", "electronic energy, and free energy at 200, 300 and 400 °C with each gas at 1 bar, in eV": {"rev-vdW-DF2": [-13.8, -22.53, -23.66, -24.84], "r²SCAN+rVV10": [-15.39, -24.12, -25.25, -26.43], "optB88-vdW": [-16.66, -25.39, -26.52, -27.7], "RPBE": [-6.73, -15.46, -16.6, -17.77]}, "agreement": "The functionals agree on the sign at 300 °C, where they differ by up to 9.92 eV, or 43% of its mean size."}, "Al(CH3)3": {"reaction": "Al3Sc(s) + Al(CH3)3(g) → Al4C3(s) + ScH2(s) + 7/2 H2(g)", "electronic energy, and free energy at 200, 300 and 400 °C with each gas at 1 bar, in eV": {"rev-vdW-DF2": [-0.55, -2.01, -2.15, -2.3], "r²SCAN+rVV10": [-0.65, -2.11, -2.25, -2.4], "optB88-vdW": [-0.97, -2.43, -2.57, -2.72], "RPBE": [1.2, -0.26, -0.4, -0.55]}, "agreement": "The functionals agree on the sign at 300 °C, where they differ by up to 2.17 eV, or 118% of its mean size."}, "H2": "none"}, "decomposition_in_the_gas": {"method": "Single points in Gaussian bases in our DFT code, on PBE0-D3(BJ) structures, for the single steps that a search with the learned potential OrbMol-v2 found likeliest. Saddles have transition-state theory's rates, and bonds that break without one a ceiling, from rejoining at every collision. The rates are for 10 Pa of the vapour in 100 Pa of N2, and are forward ones alone, so less is lost where the products rejoin. Surfaces, chains and routes of several steps aren't counted, and can be far faster. Against 5 measured rates of silanes' and aluminium alkyls' eliminations at high pressure, the rates were off by a mean factor of 18.1 in ωB97M-V, 19.8 in PBE0-D3(BJ) and 86.0 in r²SCAN-D4. As free-energy barriers, in ωB97M-V, 8 differences between them of over 0.2 eV (0.68 on average) were 29% off, and 100% had the right sign. So ωB97M-V missed our pass mark (tenfold, with differences under 50% off and 85% right in sign). No transition metal's rate was checked, nor the slowing at low pressure. These rates aren't in the simulation.", "Sc(Me-amd)3": {"fastest_at_400_°C": "Sc(Me-amd)3 → Sc(CH3NC(CH2)NCH3)(Me-amd) + HMe-amd", "log10 of a ceiling on the calculated channels' forward rate per second at 200, 300 and 400 °C": {"ωB97M-V": [-11.9, -6.5, -2.8], "PBE0-D3(BJ)": [-10.9, -5.7, -2.0], "r²SCAN-D4": [-10.8, -5.7, -2.0], "ωB97M(2)": [-12.3, -6.8, -3.0]}}, "Al(CH3)3": {"fastest_at_400_°C": "Al(CH3)3 → Al(CH3)2 + CH3", "log10 of a ceiling on the calculated channels' forward rate per second at 200, 300 and 400 °C": {"ωB97M-V": [-21.6, -14.8, -9.9], "PBE0-D3(BJ)": [-18.9, -12.6, -8.1], "r²SCAN-D4": [-17.6, -11.4, -7.1], "ωB97M(2)": [-21.1, -14.3, -9.6], "CCSD(T)": [-20.3, -13.7, -9.0]}}, "H2": {"fastest_at_400_°C": "H2 → 2 H", "log10 of a ceiling on the calculated channels' forward rate per second at 200, 300 and 400 °C": {"ωB97M-V": [-39.8, -31.6, -25.8], "PBE0-D3(BJ)": [-38.0, -30.1, -24.5], "r²SCAN-D4": [-39.4, -31.3, -25.6], "ωB97M(2)": [-39.8, -31.6, -25.8], "CCSD(T)": [-40.2, -31.9, -26.1]}}}}, "simulated_growth": {"about": "Simulated every 25 °C. Growth is the metal's atoms a nm² in the last cycle, and counts from 0.15. It's unlimited, as in chemical vapour deposition, if it's over 30 or if a dose of the precursor by itself still deposits over a quarter as much after 200 to 1,900 s of it, on the shared steps, which lack any traps or routes that this cycle's add. That deposit may then still be changing, by tenfold or more. What one reactant deposits otherwise is named at about that share, and etching is a net loss of the metal. Such rates assume an endless supply of gas. Self-limited growth needn't be saturated, since the cycle may clear the residues that stop a reactant by itself. A window is where growth is self-limited, the metal's share of the deposit is within 9 at.% of the film's, the precursor doesn't go on depositing with its residues, and no foreign solid is named. One is named only if it's favoured at the end of every dose (in unlimited growth, of the precursor's), among the elements and the incomplete set of compounds, nearly all binary, that were calculated. The face also has to hold over one atom a nm² of each of its foreign elements, even if only in whole ligands, so a solid may be favoured within a window too. Of several, the one that gains most for each of its atoms is named, though another may be more stable. All four functionals put every checked deposition from a halide, a carbonyl or RuO4 too far uphill, by about half of its enthalpy's mean size, so a lack of growth, or etching, may be false even where they agree.", "doubt": "As the precursor lands, a ligand already lets go of much of its hold on the metal, so its binding includes that, and its first barriers aren't those of the whole molecule. Whether a search finds such a form is partly chance, and can make similar precursors' binding differ by over 2 eV. The precursor's carbon has no sink in the model's main runs, so any that stays shuts the face, and limits the growth by assumption. A lack of deposition by the precursor alone, or a window's upper end, is therefore no sign that it's stable. In the other limit, if its carbon can also become graphite with no barrier, which may be too easy, the precursor alone first goes on depositing at 625 °C in rev-vdW-DF2. Only bare C atoms and chains become graphite, so any other fragments can jam the face, and delay that by over 100 K. Near or below the simulated amounts of N*, DFT's layers rebuild the face or react, so their saturation is unsure, and a real face may go on reacting.", "rev-vdW-DF2": {"outcomes": {"50 to 100 °C": "no growth of Al3Sc, with solid ScN favoured", "125 to 325 °C": "no growth of Al3Sc, with solid AlN favoured", "350 °C": "no growth of Al3Sc, with solid AlN favoured; the co-reactant by itself, from the clean face, goes on depositing its own metal", "375 to 525 °C": "the cycles deposit an excess of the co-reactant's metal, with solid AlN favoured; the co-reactant by itself, from the clean face, goes on depositing its own metal", "550 to 625 °C": "the cycles deposit an excess of the co-reactant's metal, off the film's composition, with solid AlN favoured; the co-reactant by itself, from the clean face, goes on depositing its own metal", "650 °C": "the cycles deposit an excess of the co-reactant's metal, off the film's composition, with solid C favoured; the co-reactant by itself, from the clean face, goes on depositing its own metal"}, "°C": [100, 150, 200, 250, 300, 350, 400], "Sc in a cycle": [0, 0.013, 0, 0, 0, 0, 0], "Al in a cycle": [0, 0.084, 0.2, 0.21, 0.17, 0.49, 4.1], "Sc from the precursor alone, with no sink for its carbon": [0, 0.0089, 0, 0, 0, 0, 0], "Sc from the precursor alone, if its residues can form solids, and its carbon graphite, with no barrier": [0, 0.027, 0, 0, 0, 0, 0], "atoms from Al(CH3)3 alone, in one dose after a long exposure of the clean face": [0, 0, 0, 0, 0, 0.24, 0.6], "still_changing_in_the_last_cycle": "150 to 200 °C", "C left in broken ligands by its first dose": [7.1, 6.7, 7.8, 9.0, 9.0, 9.0, 9.0], "at_350_°C_where_the_cycles_give_no_growth": {"left_on_each_nm2": {"Al*": 14, "N*": 12, "C2*": 0.46, "C*": 0.28}, "most_limiting_step": "The face is still slowly filling with N, of which the doses remove less than they bring."}}, "r²SCAN+rVV10": {"outcomes": {"50 to 125 °C": "no growth of Al3Sc, with solid ScN favoured", "150 to 250 °C": "no growth of Al3Sc, with solid AlN favoured", "275 to 600 °C": "the cycles deposit an excess of the co-reactant's metal, with solid AlN favoured; the co-reactant by itself, from the clean face, goes on depositing its own metal", "625 to 650 °C": "the cycles deposit an excess of the co-reactant's metal, off the film's composition, with solid AlN favoured; the co-reactant by itself, from the clean face, goes on depositing its own metal"}, "°C": [100, 150, 200, 250, 300, 350, 400], "Sc in a cycle": [0, 0, 0, 0, 0, 0, 0], "Al in a cycle": [0, 0, 0.4, 0.91, 2.5, 10, 70], "Sc from the precursor alone, with no sink for its carbon": [0, 0, 0.011, 0, 0, 0, 0], "Sc from the precursor alone, if its residues can form solids, and its carbon graphite, with no barrier": [0, 0, 0.01, 0, 0, 0, 0], "atoms from Al(CH3)3 alone, in one dose after a long exposure of the clean face": [0, 0, 0, 0, 0.8, 7.5, 6.7], "still_changing_in_the_last_cycle": "200 to 225 °C", "C left in broken ligands by its first dose": [7.2, 7.1, 6.7, 8.6, 8.8, 8.7, 8.7], "at_250_°C_where_the_cycles_give_no_growth": {"left_on_each_nm2": {"Al*": 14, "N*": 8.6, "Al(CH3)*": 1.8, "C*": 1.4}, "most_limiting_step": "The face is still slowly filling with N, of which the doses remove less than they bring."}}, "optB88-vdW": {"outcomes": {"50 to 125 °C": "no growth of Al3Sc, with solid ScN favoured", "150 to 325 °C": "no growth of Al3Sc, with solid AlN favoured", "350 to 375 °C": "no growth of Al3Sc, with solid AlN favoured; the co-reactant by itself, from the clean face, goes on depositing its own metal", "400 to 575 °C": "the cycles deposit an excess of the co-reactant's metal, with solid AlN favoured; the co-reactant by itself, from the clean face, goes on depositing its own metal", "600 to 650 °C": "the cycles deposit an excess of the co-reactant's metal, off the film's composition, with solid AlN favoured; the co-reactant by itself, from the clean face, goes on depositing its own metal"}, "°C": [100, 150, 200, 250, 300, 350, 400], "Sc in a cycle": [0, 0, 0, 0, 0, 0, 0], "Al in a cycle": [0.0075, 0.013, 0, 0, 0, 0.087, 2.8], "Sc from the precursor alone, with no sink for its carbon": [0, 0.0079, 0, 0, 0, 0, 0], "Sc from the precursor alone, if its residues can form solids, and its carbon graphite, with no barrier": [0, 0.019, 0, 0, 0, 0, 0], "atoms from Al(CH3)3 alone, in one dose after a long exposure of the clean face": [0, 0, 0, 0, 0, 0.17, 0.97], "still_changing_in_the_last_cycle": "150 to 200 °C", "where_the_film_loses_almost_only_Al,_which_can't_last": "50 to 75 °C", "C left in broken ligands by its first dose": [7.0, 6.8, 7.8, 9.2, 9.0, 9.0, 9.0], "at_375_°C_where_the_cycles_give_no_growth": {"left_on_each_nm2": {"Al*": 14, "N*": 4.9, "C2*": 3.9, "C*": 0.97}, "most_limiting_step": "The face is still slowly filling with C, of which the doses remove less than they bring."}}, "RPBE": {"outcomes": {"50 to 75 °C": "no growth of Al3Sc", "100 to 275 °C": "no growth of Al3Sc, with solid C favoured", "300 to 325 °C": "no growth of Al3Sc; the co-reactant by itself, from the clean face, goes on depositing its own metal", "350 to 650 °C": "the cycles deposit an excess of the co-reactant's metal; the co-reactant by itself, from the clean face, goes on depositing its own metal"}, "°C": [100, 150, 200, 250, 300, 350, 400], "Sc in a cycle": [0, 0, 0, 0, 0, 0, 0], "Al in a cycle": [0, -0.034, 0, 0, 0.35, 1.1, 1.9], "Sc from the precursor alone, with no sink for its carbon": [0, 0, 0, 0, 0, 0, 0], "Sc from the precursor alone, if its residues can form solids, and its carbon graphite, with no barrier": [0, 0, 0, 0, 0, 0, 0], "atoms from Al(CH3)3 alone, in one dose after a long exposure of the clean face": [0, -0.021, 0.0085, 0, 0.16, 0.92, 1.9], "still_changing_in_the_last_cycle": "150 °C", "where_the_film_loses_almost_only_Al,_which_can't_last": "125 and 175 °C", "C left in broken ligands by its first dose": [0, 0, 0, 0, 0, 0, 0], "at_325_°C_where_the_cycles_give_no_growth": {"left_on_each_nm2": {"Al*": 14, "C*": 0.87}}}, "rev-vdW-DF2, if every adsorbate crowds every other": {"50 to 350 °C": "no growth of Al3Sc, with solid ScN favoured", "375 °C": "no growth of Al3Sc, with solid AlN favoured", "400 to 425 °C": "no growth of Al3Sc, with solid AlN favoured; the co-reactant by itself, from the clean face, goes on depositing its own metal", "450 to 525 °C": "the cycles deposit an excess of the co-reactant's metal, with solid AlN favoured; the co-reactant by itself, from the clean face, goes on depositing its own metal", "550 to 600 °C": "growth, off the film's composition, with solid AlN favoured; the co-reactant by itself, from the clean face, goes on depositing its own metal", "625 to 650 °C": "growth, off the film's composition; the co-reactant by itself, from the clean face, goes on depositing its own metal"}}, "one_simulated_cycle": {"about": "Cycle 100 of rev-vdW-DF2's simulation at 400 °C, on each nm². Only the largest amounts are given.", "doses": [{"dose": "Sc(Me-amd)3", "gases_given_off_less_taken_up": {"H2(g)": 0.031}, "left_after_its_purge": {"Al*": 14, "N*": 13, "C*": 0.16, "C2*": 0.12}, "change_in_solids": {}}, {"dose": "Al(CH3)3", "gases_given_off_less_taken_up": {"CH3(g)": 11, "Al(CH3)3(g)": -7.7, "AlH(CH3)2(g)": 3.0, "H2(g)": 2.8, "C2H2(g)": 0.99}, "left_after_its_purge": {"Al*": 14, "N*": 13, "Al(CH3)*": 2.3, "C2*": 0.92, "C*": 0.12}, "change_in_solids": {"Al(s)": 2.4}}, {"dose": "H2", "gases_given_off_less_taken_up": {"C2H2(g)": 1.1, "Al(CH3)3(g)": 0.56, "H2(g)": -0.21, "C2H4(g)": 0.033, "AlH(CH3)2(g)": 0.016, "CH3(g)": 0.0084, "HCN(g)": 0.0054}, "left_after_its_purge": {"Al*": 14, "N*": 13, "C*": 0.21, "C2*": 0.076}, "change_in_solids": {"Al(s)": 1.8}}]}, "simulated_window_up_to_400_°C": {"rev-vdW-DF2": "none", "r²SCAN+rVV10": "none", "optB88-vdW": "none", "RPBE": "none", "agreement": "No functional has one.", "rev-vdW-DF2, if every adsorbate crowds every other": "none"}}